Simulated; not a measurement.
{"formula": "Mo2Pt9Zn", "space_group": "P4/mmm", "property": "magnetic moments under pressure", "method": {"name": "r²SCAN, from cells of slightly less and more volume with the shape and atoms relaxed, at 0 K", "program": "dft", "known_error": "In our tests of r²SCAN on three strongly magnetic metals, the net moment's fall with pressure was within 12% of the measured one in two of them, but three times too small in YFe₂, and in 29 crystals whose d ln m/d ln V was 1 or more, another meta-GGA found no magnetic order in half, and typically differed by a factor of two in the rest."}, "notes": ["The values leave out spin–orbit coupling.", "The remaining notes are on the crystal's structure and ground state.", "r²SCAN can give a metal moments that are too large, or that the real one lacks, and can choose the wrong order."], "caution": "The crystal's structure or ground state is in some doubt; see the notes after the results.", "structure": {"cell": {"a": 3.927, "c": 11.794}, "sites": [["Mo", "2g", 0, 0, 0.327], ["Pt", "1c", 0.5, 0.5, 0], ["Pt", "2e", 0, 0.5, 0.5], ["Pt", "2h", 0.5, 0.5, 0.3341], ["Pt", "4i", 0, 0.5, 0.1683], ["Zn", "1a", 0, 0, 0]], "relaxed_in": "r²SCAN", "starting_structure": "a calculated one from the Alexandria database"}, "values": {"log_moment_slope_with_log_volume": 0.83, "hydrostatic_bulk_modulus_GPa": 258}, "ground_state": {"method": "r²SCAN", "program": "dft", "energy_above_hull_meV_per_atom": 58, "magnetic_order": "ferromagnetic", "kind_of_order_is_decided_in_this_method": false}, "notes_on_the_results": {"notes": ["With 2% less and more volume (steps of 0.02 in ln V), and the shape and atoms relaxed, in the same magnetic order, the pressure changes by +5.43 and −4.88 GPa, which is a bulk modulus of 258 GPa. Each 1% of volume changes a by 0.33% and c by 0.34%.", "The integral of the spin density's size, which is 0.24 μB per atom, changes by −1.66% when squeezed and by +1.65% when stretched, so d ln m/d ln V is 0.83. The net moment changes by −0.014 and +0.010 μB per formula unit.", "The remaining notes are on the crystal's structure and ground state.", "The magnetic order is undecided, since the lowest states are too close to rank with confidence."]}, "run_times": {"this_property": ["r²SCAN relaxation in a fixed cell, 5 runs (12 atoms, 486 k-points, spin-polarised): from 10 s (1 step) to 35 s (4 steps) on 16 vCPUs (AMD EPYC), summing to 1.8 min."]}}